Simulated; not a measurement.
{"formula": "Sn2TeS", "space_group": "Pmc2_1", "property": "band gap", "method": {"name": "HSE06, without phonons or spin–orbit coupling, but for the values that name the coupling", "program": "dft", "known_error": "In our tests on 27 semiconductors to which it gave under 1 eV, HSE06 missed the measured gap by 0.2 eV on average."}, "notes": ["The change that spin–orbit coupling makes to the gap is from HSE06 made self-consistent with it.", "Coordinates of k are in the reciprocal axes of the conventional cell."], "values": {"band_gap_eV": 0.43, "gap_type": "indirect", "valence_top_at": "zone-boundary point k = (0, 0.5, 0)", "conduction_bottom_at": "zone-boundary point k = (0.5, 0, 0)", "least_direct_gap_eV": 0.9, "least_direct_gap_at": "zone-boundary point k = (0, 0.5, 0)", "band_gap_with_spin_orbit_eV": 0.41, "least_direct_gap_with_spin_orbit_eV": 0.86}, "structure": {"cell": {"a": 4.171, "b": 4.746, "c": 11.67}, "sites": [["Sn", "2a", 0, 0.0867, 0], ["Sn", "2b", 0.5, 0.3111, 0.2374], ["Te", "2a", 0, 0.2542, 0.7498], ["S", "2b", 0.5, 0.252, 0.4581]], "relaxed_in": "r²SCAN+rVV10", "starting_structure": "a calculated one from the Open Quantum Materials Database"}, "ground_state": {"method": "r²SCAN+rVV10", "program": "dft", "energy_above_hull_meV_per_atom": 43, "band_gap_eV": 0.33, "band_gap_with_spin_orbit_eV": 0.31, "magnetic_order": "none"}, "run_times": {"this_property": ["HSE06 single point with band energies, 2 runs (8 atoms): 9 s (18 k-points, bands at 2 k-points) and 16 s (72 k-points, bands at 6 k-points) on 16 vCPUs.", "HSE06+SOC single point with band energies (8 atoms, 18 k-points, bands at 2 k-points): 40 s on 16 vCPUs (AMD EPYC).", "Together these used 17 vCPU-minutes."]}}